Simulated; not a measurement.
{"formula": "TiNb2O7", "space_group": "Cm", "property": "dielectric response", "method": {"name": "r²SCAN perturbation theory, at 0 K", "program": "dft", "known_error": "In our tests against measurements, in r²SCAN, electronic permittivities over 5, in transition metals' compounds, were typically 16% too high (12 crystals)."}, "notes": ["The indices and the reflectance, at normal incidence, hold well below the gap and above the vibrations, and the polarisability is by Clausius and Mossotti's relation. A single permittivity is a mean over directions, and the single index and the reflectance follow from the mean electronic permittivity. The principal indices are listed lowest first, and the birefringence is their spread.", "Tensors have x along a and y in the plane of a and b, and a Born tensor is that of the atom at its site's listed position, with a row for each direction of the field. An element's sites are numbered in the structure's order.", "The listed frequencies are harmonic, at Γ and transverse, with each degenerate set given once, and a negative one is imaginary. Stability away from Γ wasn't calculated.", "The remaining notes are on the crystal's structure and ground state.", "The gap in r²SCAN is typically 20 to 30% too narrow, by our tests."], "caution": "Some of these results are doubtful; see the notes after them.", "structure": {"cell": {"a": 20.558, "b": 3.809, "c": 11.908, "beta": 120.61}, "sites": [["Ti", "2a", 0, 0, 0], ["Ti", "2a", 0.2161, 0, 0.728], ["Ti", "2a", 0.5937, 0, 0.725], ["Nb", "2a", 0.1106, 0, 0.3647], ["Nb", "2a", 0.1772, 0, 0.9891], ["Nb", "2a", 0.2931, 0, 0.3643], ["Nb", "2a", 0.3684, 0, 0.9897], ["Nb", "2a", 0.4126, 0, 0.7351], ["Nb", "2a", 0.4772, 0, 0.3646], ["O", "2a", 0.0013, 0, 0.3614], ["O", "2a", 0.0431, 0, 0.1683], ["O", "2a", 0.0839, 0, 0.9817], ["O", "2a", 0.1198, 0, 0.7646], ["O", "2a", 0.1669, 0, 0.5494], ["O", "2a", 0.193, 0, 0.3443], ["O", "2a", 0.2432, 0, 0.163], ["O", "2a", 0.2675, 0, 0.9433], ["O", "2a", 0.3165, 0, 0.7797], ["O", "2a", 0.3437, 0, 0.5578], ["O", "2a", 0.3922, 0, 0.3744], ["O", "2a", 0.4184, 0, 0.17], ["O", "2a", 0.4667, 0, 0.9569], ["O", "2a", 0.5035, 0, 0.7405], ["O", "2a", 0.5424, 0, 0.5525], ["O", "2a", 0.5832, 0, 0.3574], ["O", "2a", 0.6654, 0, 0.9398], ["O", "2a", 0.6946, 0, 0.7358], ["O", "2a", 0.7924, 0, 0.356], ["O", "2a", 0.8907, 0, 0.9834], ["O", "2a", 0.9214, 0, 0.7829]], "relaxed_in": "r²SCAN", "starting_structure": "a calculated one from the Materials Project"}, "values": {"static_permittivity": null, "electronic_permittivity": 5.3, "ionic_permittivity": null, "refractive_index": 2.3, "principal_refractive_indices": [2.253, 2.31, 2.343], "birefringence": 0.09, "reflectance_below_the_gap": 0.155, "electronic_polarisability_Å3_per_formula_unit": 18.8, "static_permittivity_tensor": null, "electronic_permittivity_tensor": [[5.13, 0, 0.15], [0, 5.34, 0], [0.15, 0, 5.43]], "born_charges_e": [{"site": "Ti1", "mean": 5.54, "tensor": [[5.96, 0, -0.35], [0, 4.65, 0], [-0.4, 0, 6.0]]}, {"site": "Ti2", "mean": 5.75, "tensor": [[4.83, 0, 0.59], [0, 5.92, 0], [1.31, 0, 6.5]]}, {"site": "Ti3", "mean": 6.15, "tensor": [[6.42, 0, 0.13], [0, 5.55, 0], [0.04, 0, 6.47]]}, {"site": "Nb1", "mean": 7.71, "tensor": [[7.22, 0, -0.78], [0, 7.19, 0], [0.31, 0, 8.72]]}, {"site": "Nb2", "mean": 7.14, "tensor": [[7.43, 0, 0.19], [0, 7.46, 0], [0.06, 0, 6.54]]}, {"site": "Nb3", "mean": 9.41, "tensor": [[9.05, 0, 1.51], [0, 10.87, 0], [-0.62, 0, 8.3]]}, {"site": "Nb4", "mean": 7.09, "tensor": [[6.05, 0, 1.05], [0, 7.42, 0], [0.97, 0, 7.81]]}, {"site": "Nb5", "mean": 7.09, "tensor": [[7.05, 0, 0.24], [0, 7.57, 0], [0.18, 0, 6.64]]}, {"site": "Nb6", "mean": 7.86, "tensor": [[7.23, 0, -0.01], [0, 7.27, 0], [0.52, 0, 9.06]]}, {"site": "O1", "mean": -3.18, "tensor": [[-2.48, 0, 0.02], [0, -5.64, 0], [-0.06, 0, -1.41]]}, {"site": "O2", "mean": -2.88, "tensor": [[-1.15, 0, 0.21], [0, -1.03, 0], [0, 0, -6.45]]}, {"site": "O3", "mean": -2.8, "tensor": [[-6.35, 0, 0.05], [0, -1.11, 0], [0.5, 0, -0.93]]}, {"site": "O4", "mean": -3.04, "tensor": [[-2.21, 0, 0.12], [0, -4.56, 0], [0.07, 0, -2.36]]}, {"site": "O5", "mean": -3.01, "tensor": [[-0.95, 0, 0.59], [0, -1.17, 0], [-0.05, 0, -6.91]]}, {"site": "O6", "mean": -3.11, "tensor": [[-7.01, 0, 0.02], [0, -1.04, 0], [0.12, 0, -1.27]]}, {"site": "O7", "mean": -2.76, "tensor": [[-1.18, 0, -0.87], [0, -1.03, 0], [-0.31, 0, -6.06]]}, {"site": "O8", "mean": -2.82, "tensor": [[-4.96, 0, -0.59], [0, -1.07, 0], [-0.85, 0, -2.42]]}, {"site": "O9", "mean": -2.93, "tensor": [[-4.5, 0, -0.59], [0, -1.12, 0], [-1.17, 0, -3.17]]}, {"site": "O10", "mean": -2.88, "tensor": [[-1.15, 0, -1.06], [0, -1.05, 0], [-0.44, 0, -6.44]]}, {"site": "O11", "mean": -3.07, "tensor": [[-6.89, 0, -0.03], [0, -1.03, 0], [0.07, 0, -1.29]]}, {"site": "O12", "mean": -3.14, "tensor": [[-0.97, 0, 0], [0, -1.26, 0], [-0.07, 0, -7.19]]}, {"site": "O13", "mean": -2.89, "tensor": [[-2.48, 0, 0.1], [0, -3.9, 0], [0.07, 0, -2.3]]}, {"site": "O14", "mean": -2.75, "tensor": [[-6.11, 0, -0.02], [0, -1.14, 0], [0.27, 0, -1.0]]}, {"site": "O15", "mean": -3.04, "tensor": [[-1.18, 0, -0.47], [0, -1.05, 0], [-0.34, 0, -6.89]]}, {"site": "O16", "mean": -3.15, "tensor": [[-2.53, 0, 0.02], [0, -5.57, 0], [-0.09, 0, -1.36]]}, {"site": "O17", "mean": -3.19, "tensor": [[-1.34, 0, 0.14], [0, -5.87, 0], [0.06, 0, -2.38]]}, {"site": "O18", "mean": -3.03, "tensor": [[-2.81, 0, -0.06], [0, -4.98, 0], [-0.18, 0, -1.32]]}, {"site": "O19", "mean": -3.75, "tensor": [[-1.38, 0, -0.21], [0, -8.52, 0], [0.1, 0, -1.34]]}, {"site": "O20", "mean": -3.13, "tensor": [[-2.35, 0, -0.08], [0, -5.79, 0], [-0.09, 0, -1.24]]}, {"site": "O21", "mean": -3.19, "tensor": [[-1.26, 0, 0.15], [0, -5.98, 0], [0.05, 0, -2.32]]}], "infrared_active_frequencies_cm-1": [-133, 53, 66, 88, 89, 97, 101, 109, 110, 124, 128, 131, 133, 134, 154, 164, 171, 173, 176, 179, 192, 204, 205, 217, 223, 226, 230, 236, 238, 241, 242, 250, 259, 261, 265, 267, 269, 270, 279, 280, 281, 282, 290, 297, 302, 302, 311, 316, 325, 332, 338, 345, 358, 365, 382, 384, 391, 409, 423, 435, 443, 448, 461, 470, 480, 481, 488, 495, 504, 509, 524, 536, 597, 606, 619, 625, 634, 649, 692, 721, 767, 795, 855, 910, 960, 989, 1037], "permittivity_that_each_adds": null, "other_optical_frequencies_cm-1": [], "highest_polar_longitudinal_frequency_cm-1": 1037}, "measured": ["Measured on TiNb2O7 (monoclinic Wadsley-Roth, C2/m): highest zone-centre phonon 998.1 cm⁻¹ (powder, nanostructure, Raman spectroscopy).", "Measured on TiNb2O7 (alloy, C2/m): refractive index 2.37 (at 589 nm, spectroscopic ellipsometry)."], "ground_state": {"method": "r²SCAN", "program": "dft", "energy_above_hull_meV_per_atom": 9, "magnetic_order": "none"}, "notes_on_the_results": {"notes": ["The static permittivity is too unsure to count as a result. A vibration at Γ is imaginary, at 133i cm⁻¹, so in r²SCAN the crystal would distort, unless zero-point motion or heat holds it. The ions' response holds only at a minimum. Moving the atoms along the vibration at 133i cm⁻¹ would lower the space group to P1. From the electrons and the real vibrations alone, the static permittivity would be 42.3 along b, and from 38.9 to 58.5 in the plane of a and c, with a mean of 46.6. That leaves out a polar vibration that came out imaginary or at zero, so a real crystal's value may be far higher for a field along that vibration's dipole.", "The lowest optical vibration's kinetic energy is 77% Nb and 23% O, and the highest one's 92% O.", "By site, the lowest vibration's kinetic energy is 72% Nb3."]}, "run_times": {"this_property": ["r²SCAN DFPT Γ-point phonons, permittivity and Born charges with their ground state (30 atoms, 40 k-points, further k-points of its own for the field's response): 2.7 min on 16 vCPUs (AMD EPYC)."]}}